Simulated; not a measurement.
{"formula": "CePd6Bi", "space_group": "P4/mmm", "property": "plasma frequency and Fermi velocity", "method": {"name": "r²SCAN", "program": "The DFT code and BoltzTraP2 26.3.1", "known_error": "In our tests on 28 metals, its plasma frequencies missed the measured ones by 13% in the median and were mostly too high, most of all in the magnets Fe and FeSn, at 1.7 and 2.6 times the measured."}, "notes": ["BoltzTraP2 interpolated the bands from 918 irreducible k-points. The sums over the Fermi surface are at 300 K, without spin–orbit coupling. The plasma frequency is Drude's, unscreened. All electrons are taken to have one mean free path λ, which isn't calculated. Correlations that make electrons heavier are left out.", "Where Ce's 4f states lie at the Fermi level, their correlation can make the real velocity and plasma frequency far lower.", "The remaining notes are on the crystal's structure and ground state.", "r²SCAN leaves the 4f electron of trivalent Ce at the Fermi level, which can make an insulator a metal. A partly filled 4f shell has several states in r²SCAN, and a calculation can end in one that is up to 0.1 eV per atom above the lowest."], "caution": "The crystal's structure or ground state is in some doubt; see the notes after the results.", "values": {"plasma_frequency_eV": 3.04, "rms_fermi_velocity_1e5_m_per_s": 3.66, "resistivity_times_mean_free_path_1e-16_ohm_m2": 21.2, "lowest_plasma_frequency_eV": 1.91, "highest_plasma_frequency_eV": 3.47, "resistivity_times_mean_free_path_along_best_axis_1e-16_ohm_m2": 16.7, "resistivity_times_mean_free_path_along_worst_axis_1e-16_ohm_m2": 46.6}, "structure": {"cell": {"a": 4.128, "c": 8.184}, "sites": [["Ce", "1a", 0, 0, 0], ["Pd", "1c", 0.5, 0.5, 0], ["Pd", "1d", 0.5, 0.5, 0.5], ["Pd", "4i", 0, 0.5, 0.2458], ["Bi", "1b", 0, 0, 0.5]], "relaxed_in": "r²SCAN", "starting_structure": "a calculated one from the Alexandria database"}, "ground_state": {"method": "r²SCAN", "program": "dft", "energy_above_hull_meV_per_atom": 21, "magnetic_order": "none"}, "notes_on_the_results": {"notes": ["The plasma frequency is 3.47 eV in the ab plane and 1.91 along c, with a root mean square of 3.04. On their own k-mesh, these sums have 0.46 states per eV and atom at the Fermi level.", "The resistivity times λ is 16.7 × 10⁻¹⁶ Ω m² in the ab plane and 46.6 along c, with a harmonic mean of 21.2.", "The remaining notes are on the crystal's structure and ground state.", "The crystal lies 21 meV per atom above another structure of this formula, one from our own calculations in space group I4/mmm.", "Spin–orbit coupling takes the ground state's density of states at the Fermi level from 0.48 to 0.61 per eV per atom."]}, "run_times": {"this_property": ["r²SCAN single point with band energies, 2 runs (8 atoms, 300 k-points): 32 s (bands at 65 k-points) and 35 s (bands at 147 k-points) on 4 vCPUs (Intel Xeon).", "r²SCAN single point with band energies, 5 runs (8 atoms, 300 k-points): from 12 s (bands at 320 k-points) to 23 s (bands at 354 k-points) on 16 vCPUs (Intel Xeon), summing to 90 s.", "BoltzTraP2, band interpolation and Boltzmann transport, 4 runs (8 atoms, 10 bands): from 9 s (354 irreducible k-points) to 17 s (918 irreducible k-points) on 4 vCPUs (AMD EPYC), summing to 48 s.", "Together these used 32 vCPU-minutes."]}}